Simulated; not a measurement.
{"formula": "Zr2Ni2Rh", "space_group": "P4/mbm", "property": "orbital make-up of the electronic states", "method": {"name": "r²SCAN, with Löwdin's projections of the states", "program": "our DFT code", "known_error": "In our tests on 61 crystals, our DFT code and VASP agreed within 0.05 eV on a centre and 1 point on a share nine times in ten, but another choice of orbitals often changes a share by 10 to 60% of itself, and typically moves a centre by 0.1 eV, or by 0.3 for an early metal's d and 0.7 for a metal's p."}, "notes": ["Our DFT code projects the states on free atoms' orbitals, made orthogonal by Löwdin's method, and our own script averages over energy, so counts and shares are approximate.", "A shell's centre is the mean energy of the middle 80% of its filled states, over all its element's atoms, and its marks are the means around their 10% and 90% points. Its count includes its share of the bonds, so a formally empty shell has one too.", "Energies are from the Fermi level, and states are counted down to −12 eV, or −17 for Zr 4d. A shell may have gaps between its marks, so its centre is a mean and needn't be a level. Weight in a distant band can pull a mark far out, and the centre too.", "Densities of states are of both spins, and are converged to about 5%, except beside narrow peaks and in dips. Those at the Fermi level are averaged over about 0.1 eV, so beside a steep edge they take in its tail.", "The rest of the states lies in shells that aren't named, such as most elements' outer s, or in no orbital, as between the atoms. Most metals' empty p shells aren't projected on, so their neighbours' counts and shares take in part of that weight."], "structure": {"cell": {"a": 6.895, "c": 3.273}, "sites": [["Zr", "4g", 0.1797, 0.6797, 0], ["Ni", "4h", 0.3778, 0.8778, 0.5], ["Rh", "2b", 0, 0, 0.5]], "relaxed_in": "r²SCAN", "starting_structure": "a calculated one from the Alexandria database"}, "values": {"filled_shells": {"Zr 4d": {"electrons_per_atom": 3.1, "centre_eV": -2.51, "lower_mark_eV": -4.3, "upper_mark_eV": -0.3}, "Ni 3d": {"electrons_per_atom": 8.8, "centre_eV": -2.32, "lower_mark_eV": -3.6, "upper_mark_eV": -1.1}, "Rh 4d": {"electrons_per_atom": 8.3, "centre_eV": -2.29, "lower_mark_eV": -3.8, "upper_mark_eV": -0.9}}, "states_at_the_fermi_level_per_eV_per_atom": 0.83, "mean_states_per_eV_per_atom_in_ranges_from_the_fermi_level": {"−1.5 to 0 eV": 1.1, "−0.3 to 0 eV": 0.94, "0 to 0.3 eV": 0.76, "0 to 1.5 eV": 0.75}, "shares_at_the_fermi_level_percent": {"Zr 4d": 48, "Ni 3d": 20, "Rh 4d": 12, "the rest": 20}, "states_at_the_fermi_level_per_eV_per_atom_of_its_element": {"Zr 4d": 1.01, "Ni 3d": 0.42, "Rh 4d": 0.5}}, "ground_state": {"method": "r²SCAN", "program": "our DFT code", "energy_above_hull_meV_per_atom": 67, "magnetic_order": "none"}, "notes_on_the_results": {"notes": ["Within 1.5 eV of the Fermi level the density of states, per eV and atom and averaged over about 0.1 eV, is highest (2.42) at the lower end of that range. Within 1.5 eV of the Fermi level it is lowest (0.40) at +0.65 eV."]}, "run_times": {"this_property": ["Our DFT code, r²SCAN single point with density of states (10 atoms, 275 k-points, 2,000-point k-mesh for the density of states): 20 s on 16 vCPUs (AMD EPYC)."]}}